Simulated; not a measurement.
{"formula": "PdPt3As", "space_group": "Cmcm", "property": "plasma frequency and Fermi velocity", "method": {"name": "r²SCAN", "program": "The DFT code and BoltzTraP2 26.3.1", "known_error": "In our tests on 28 metals, its plasma frequencies missed the measured ones by 13% in the median and were mostly too high, most of all in the magnets Fe and FeSn, at 1.7 and 2.6 times the measured."}, "notes": ["BoltzTraP2 interpolated the bands from 1540 irreducible k-points. The sums over the Fermi surface are at 300 K, without spin–orbit coupling. The plasma frequency is Drude's, unscreened. All electrons are taken to have one mean free path λ, which isn't calculated. Correlations that make electrons heavier are left out."], "values": {"plasma_frequency_eV": 5.29, "rms_fermi_velocity_1e5_m_per_s": 6.06, "resistivity_times_mean_free_path_1e-16_ohm_m2": 11.4, "lowest_plasma_frequency_eV": 4.95, "highest_plasma_frequency_eV": 5.89, "resistivity_times_mean_free_path_along_best_axis_1e-16_ohm_m2": 9.96, "resistivity_times_mean_free_path_along_worst_axis_1e-16_ohm_m2": 12.9}, "structure": {"cell": {"a": 4.063, "b": 10.346, "c": 7.691}, "sites": [["Pd", "4c", 0, 0.1465, 0.25], ["Pt", "4c", 0, 0.8515, 0.25], ["Pt", "8f", 0, 0.3492, 0.5019], ["As", "4c", 0, 0.4972, 0.25]], "relaxed_in": "r²SCAN", "starting_structure": "a calculated one from the Alexandria database"}, "ground_state": {"method": "r²SCAN", "program": "dft", "energy_above_hull_meV_per_atom": 41, "magnetic_order": "none"}, "notes_on_the_results": {"notes": ["The plasma frequency is 5.89 eV along c, 4.96 along a and 4.95 along b, with a root mean square of 5.29. On their own k-mesh, these sums have 0.47 states per eV and atom at the Fermi level.", "The resistivity times λ is 9.96 × 10⁻¹⁶ Ω m² along c, 11.8 along a and 12.9 along b, with a harmonic mean of 11.4."]}, "run_times": {"this_property": ["r²SCAN single point with band energies, 8 runs (10 atoms, 288 k-points): from 12 s (bands at 90 k-points) to 27 s (bands at 770 k-points) on 16 vCPUs (AMD EPYC), summing to 2.5 min.", "BoltzTraP2, band interpolation and Boltzmann transport, 4 runs (10 atoms, 6 bands): from 9 s (90 irreducible k-points) to 24 s (1,540 irreducible k-points) on 4 vCPUs (AMD EPYC), summing to 55 s.", "Together these used 43 vCPU-minutes."]}}